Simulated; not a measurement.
{"formula": "SrHfO3", "space_group": "P4mm", "property": "band gap under pressure", "method": {"name": "r²SCAN, from cells of slightly less and more volume with the shape and atoms relaxed, at 0 K", "program": "dft", "known_error": "In our tests of r²SCAN on nine mostly stiff crystals without moments, the gap's dE/d ln V was on average 1.0 eV from the measured one and its dE/dP 7 meV per GPa, though a soft crystal's error per GPa can be many times that."}, "notes": ["The slopes leave out spin–orbit coupling, which can change them.", "The remaining notes are on the crystal's structure and ground state.", "The gap in r²SCAN is typically 20 to 30% too narrow, by our tests."], "caution": "Some of these results are doubtful; see the notes after them.", "values": {"gap_slope_with_pressure_meV_per_GPa": 12.6, "gap_slope_with_log_volume_eV": -2.12, "least_direct_gap_slope_with_log_volume_eV": -0.29, "hydrostatic_bulk_modulus_GPa": 168}, "structure": {"cell": {"a": 4.118, "c": 4.12}, "sites": [["Sr", "1a", 0, 0, 0], ["Hf", "1b", 0.5, 0.5, 0.4885], ["O", "1b", 0.5, 0.5, 0.9847], ["O", "2c", 0.5, 0, 0.4786]], "relaxed_in": "r²SCAN", "starting_structure": "a calculated one from the Materials Project"}, "ground_state": {"method": "r²SCAN", "program": "dft", "energy_above_hull_meV_per_atom": 39, "band_gap_eV": 4.37, "band_gap_with_spin_orbit_eV": 4.29, "magnetic_order": "none"}, "notes_on_the_results": {"notes": ["With 2% less and more volume (steps of 0.02 in ln V), and the shape and atoms relaxed, the pressure changes by +3.59 and −3.14 GPa, which is a bulk modulus of 168 GPa. Each 1% of volume changes a by 0.32% and c by 0.37%.", "The r²SCAN gap changes by +40 meV when squeezed and by −45 meV when stretched, so dE/d ln V is −2.12 eV and dE/dP is 12.6 meV per GPa.", "The least direct gap changes by +2 meV when squeezed and by −10 meV when stretched, so its dE/d ln V is −0.29 eV and its dE/dP is 1.7 meV per GPa. The two sides differ, so that slope is rough.", "A slope of under 1 eV in the volume is within the method's error, so even its sign is unsure.", "The remaining notes are on the crystal's structure and ground state.", "The crystal lies 39 meV per atom above another structure of this formula, one from the Materials Project in space group Pnma."]}, "run_times": {"this_property": ["r²SCAN relaxation in a fixed cell, 7 runs (5 atoms, 588 k-points): from 10 s (1 step) to 22 s (6 steps) on 4 vCPUs (AMD EPYC), summing to 2.2 min.", "r²SCAN single point with band energies, 3 runs (5 atoms, 128 k-points, bands at 55 k-points): 6 to 7 s each on 4 vCPUs (AMD EPYC), summing to 20 s.", "Together these used 10 vCPU-minutes."]}}